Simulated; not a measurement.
{"fragment": "N(CH3)2", "formula": "C2H6N", "covered_by": "Al*, 24 in the cell, or 17.5 a nm²", "face": "γ-TiAl(110)", "about": "Part of a network of reactions for the thermal atomic layer deposition of TiAl on itself. The slab was cut from the crystal at rev-vdW-DF2's lattice (a = 2.808, c = 4.064 Å), and is 8.4 Å thick, with its lowest 57% of atoms held and Al outermost. Its indices are those of the usual four-atom cell, whose a is √2 times that one. In rev-vdW-DF2 it had the lowest surface energy, by only 1 to 3%, of 8 endings of 5 low-index faces that aren't polar, each in its smallest cell, at chemical potentials midway between those of the film's equilibria with its two neighbouring solids. In rev-vdW-DF2's tests of this slab with Cl, CO and an adatom, a finer k-mesh than the energies' moved an energy of adsorption by up to 0.02 eV (1.3%), a wider cell (where the site was the same) by 0.02 eV (1.4%), and more held layers by 0.09 eV (6.0%), where the percentages are of those energies' mean size. The film is taken to be this form of the crystal, though it may grow in another, or be amorphous. The clean slab has no moment in rev-vdW-DF2, but r²SCAN+rVV10 has a magnetic state that is 5 meV an atom lower, which isn't used.", "method": "Plane-wave PAW DFT in our DFT code. rev-vdW-DF2 made the structures and vibrations, from starts that learned potentials proposed, and r²SCAN+rVV10, optB88-vdW and RPBE are single points on those structures. optB88-vdW is close kin to rev-vdW-DF2, so their agreement shows little. RPBE has no dispersion, so it binds large fragments too weakly, to the slab and to each other. A star marks what is adsorbed. Energies are electronic, with no zero-point energy unless they say so. PET-MAD ran with D3 dispersion. The slab is Al48Ti36, with its lowest 48 atoms held, in a cell of 1.37 nm² by 27.5 Å, with a dipole correction. Its k-mesh is 2×2 shifted for structures and 3×3 for energies, which are extrapolated from a Gaussian smearing of 0.2 eV. Each energy had a search for lower electronic states. rev-vdW-DF2's also tested for a magnet, and the other methods have spin only where it found one. In a bond or a structure the slab's atoms are marked (s) and the layer's (l), and z is from the slab's highest atom under the layer alone. Atoms count as bonded within 1.22 times the sum of their covalent radii plus 0.1 Å, and hollows of different stacking aren't told apart. Wavenumbers are with the slab held still, so by the reduced mass the stretch of a bond to one of its atoms is too low, by up to about half where that atom is much the lighter. The layer is held still too, so the stretch of a heavy atom's bond to one of its light atoms can be several times too low. The layer serves as the surface. Its atoms stay near their places in the lowest arrangement found in which all touch the slab, and none of the slab's moves by over about 1.8 Å. Each energy is taken against that layer alone. Whatever the equation names is added to the whole layer. Whether such a layer would form, or last at a process's temperature, isn't tested here.", "the_layer_alone_in_rev-vdW-DF2": {"copies_by_their_bonds": {"Al to 4 Al and 1 Ti": 12, "Al to 1 Al": 12}, "contacts_of_bonding_length_between_copies": {"Al–Al": 72}}, "known_errors": ["Against 9 binding energies of H, O and small molecules on Ru, Rh and Ir, derived from measurements, the mean absolute error was 0.33 eV (29% of the mean size) in rev-vdW-DF2, 0.49 (43%) in r²SCAN+rVV10, 0.33 (29%) in optB88-vdW and 0.29 (25%) in RPBE. In rev-vdW-DF2, all of them were too strong. RPBE's error is mostly that of NH₃ and two alkanes, which it binds too weakly or not at all. In rev-vdW-DF2, 7 differences between them of over 0.2 eV (0.61 on average) were 25% off, and 100% had the right sign. So rev-vdW-DF2 missed our pass mark (0.2 eV and 25%, with differences under 50% off and 85% right in sign). Trends between faces are barely tested. No measured case had a halogen, a precursor or a large ligand, or was on Mo or a compound.", "That check is of clean faces. Among spectators only two values were checked, water's binding among O on Ru and CO's barrier to burning among O on Rh (with 0.44 of a layer, against the measured 0.5), and the mean absolute error was 0.18 eV (20% of the mean size) in rev-vdW-DF2, 0.33 (37%) in r²SCAN+rVV10, 0.18 (21%) in optB88-vdW and 0.27 (30%) in RPBE. These are too few for a pass.", "A lower arrangement may exist. A fragment that is no step's reactant has seldom had such a start.", "Of 161 random states and tops on covered faces, a search twice as long from another seed found one lower by over 0.1 eV for 29 (18%), by 1.12 eV at most, and only a higher one for 25. It found one for 1 of the 2 that had none.", "In 14 random cases with no spin in the narrower cells, VASP's r²SCAN+rVV10 gave the saddles' heights over their two ends within 0.008 eV of this program's on average (1.0% of their mean size), and 0.04 eV at worst."], "search": "The learned potential PET-MAD relaxed 112 starts, and then 64 changes to the lowest. Another learned potential relaxed the lowest again, with more starts. DFT relaxed 2 of the proposed structures.", "reaction": "2 CH4(g) + NH3(g) → N(CH3)2* + 2.5 H2(g)", "its_energy_eV": {"covered": {"rev-vdW-DF2": 0.48, "r²SCAN+rVV10": 0.61, "optB88-vdW": 0.39, "RPBE": 1.56, "range": "1.17 eV, 154% of their mean size (0.22 eV without RPBE)", "signs": "agree"}, "clean": {"rev-vdW-DF2": 0.91, "r²SCAN+rVV10": 1.16, "optB88-vdW": 0.82, "RPBE": 1.96}}, "rise_from_the_clean_face_eV": {"rev-vdW-DF2": -0.43, "r²SCAN+rVV10": -0.54, "optB88-vdW": -0.42, "RPBE": -0.4, "range": "0.14 eV, 31% of their mean size (0.12 eV without RPBE)", "signs": "agree"}, "in_rev-vdW-DF2": {"bonded": "N to 2 Al", "bonded_on_the_clean_face": "N to 2 Al", "bonds_to_the_slab_Å": {"N5–Al(l)": [2.02, 2.02]}, "own_bonds_Å": {"C1–H2": 1.1, "C1–H3": 1.1, "C1–H4": 1.1, "C1–N5": 1.49, "N5–C6": 1.49, "C6–H7": 1.1, "C6–H8": 1.1, "C6–H9": 1.1}, "bader_charge_e": -0.93, "bader_charges_e": {"C1": 0.27, "H2": 0.01, "H3": 0.0, "H4": 0.01, "N5": -1.51, "C6": 0.27, "H7": 0.01, "H8": 0.0, "H9": 0.01}, "work_function_eV": {"the_layer_alone": 4.44, "with_it": 3.99}, "wavenumbers_cm-1": "120 138 146 228 236 238 251 415 461 868 1003 1077 1080 1137 1191 1381 1408 1420 1432 1438 1448 2902 2904 2964 2968 2983 2987", "structure_Å": "C1 0.00 0.00 5.08; H2 -0.01 -0.90 5.73; H3 -0.92 0.00 4.48; H4 0.00 0.90 5.73; N5 1.20 0.00 4.20; C6 2.40 0.00 5.08; H7 2.40 0.89 5.73; H8 3.32 0.00 4.48; H9 2.40 -0.90 5.72; Al(l) 1.20 1.50 2.85; Al(l) 1.20 -1.50 2.85"}, "run_times": ["a search for a fragment's layers with the learned potential PET-MAD (114 atoms): 3,559 s on 16 vCPUs (AMD EPYC).", "anneals by molecular dynamics, and relaxations with a learned potential, and not DFT (108 atoms): 106 s on one shared H100.", "relaxations with a learned potential, and not DFT, 2 runs (108 to 117 atoms): 1 to 21 s each on one shared H100.", "rev-vdW-DF2 relaxation of a slab in our DFT code, 3 runs (108 to 117 atoms): 40 to 215 s each on 16 vCPUs (AMD EPYC, Intel Xeon).", "rev-vdW-DF2 single point on a slab in our DFT code, with a search for lower electronic states, 4 runs (108 to 117 atoms): 56 to 735 s each on 16 vCPUs (AMD EPYC, Intel Xeon).", "a search for a fragment's poses with the learned potential PET-MAD (117 atoms): 755 s on 16 vCPUs (Intel Xeon).", "r²SCAN+rVV10 single point on a slab in our DFT code, with a search for lower electronic states, 2 runs (108 to 117 atoms): 175 to 217 s each on 16 vCPUs (AMD EPYC).", "optB88-vdW single point on a slab in our DFT code, with a search for lower electronic states, 2 runs (108 to 117 atoms): 52 to 228 s each on 16 vCPUs (AMD EPYC, Intel Xeon).", "RPBE single point on a slab in our DFT code, with a search for lower electronic states, 2 runs (108 to 117 atoms): 77 to 101 s each on 16 vCPUs (Intel Xeon).", "rev-vdW-DF2 force constants of an adsorbate by finite differences in our DFT code, 2 runs (117 atoms): 1,186 to 1,251 s each on 16 vCPUs (Intel Xeon)."]}